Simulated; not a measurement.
{"formula": "Cu2ZnSiTe3S", "space_group": "Cm", "property": "point defect", "of": {"defect": "Zn vacancy"}, "method": {"name": "DD-RSH-CAM supercell at one k-point, with the atoms held where r²SCAN left them after a search in PBEsol, and corrected for its size", "program": "VASP 6.6.1, with our DFT code for the band gap and the permittivities, and pydefect 0.10.1 for the correction", "known_error": "This sort of defect wasn't checked systematically, but donors' levels deeper than 0.1 eV were 0.4 eV from measured ones on average, and anion vacancies' 0.2 eV."}, "notes": ["Charges from +2 to −2 were calculated, in a supercell of 48 atoms whose images lie 10.8 Å apart. There, at one mean-value k-point, away from Γ, VASP relaxed 24 defect structures with PBEsol, and then, with r²SCAN, the best at each charge that the defect held. A relaxation stops, often at its first step in the second functional, once it is predicted to gain under 4 meV more in the first or 8 meV in the second, and that gain is counted. One that runs out of steps may have up to 50 meV left. The size correction (after Kumagai and Oba) uses a static permittivity of 11.8 to 12.3 by axis.", "At a charge of 0 or above, the vacancy's holes can bond the anions around it in many ways. So further starting structures brought those anions together, or moved one towards the empty site. The most promising new structures, if any, were also relaxed in r²SCAN, and count where it finds them clearly lower. A still lower one isn't ruled out.", "The remaining notes are on the crystal's structure and ground state.", "r²SCAN puts Cu's and Ag's filled d levels too high, so such a compound's gap is typically 0.6 to 1.1 eV too narrow, and can close."], "caution": "Some of these results are doubtful; see the notes after them.", "values": {"host_band_gap_eV": 1.29}, "structure": {"cell": {"a": 8.15, "b": 8.236, "c": 7.008, "beta": 124.71}, "sites": [["Cu", "4b", 0, 0.2234, 0], ["Zn", "2a", 0.4683, 0, 0.4627], ["Si", "2a", 0.0046, 0, 0.4626], ["Te", "2a", 0.6222, 0, 0.2084], ["Te", "4b", 0.12, 0.2422, 0.7334], ["S", "2a", 0.1074, 0, 0.2331]], "relaxed_in": "r²SCAN", "starting_structure": "a calculated one from the Open Quantum Materials Database"}, "ground_state": {"method": "r²SCAN", "program": "our DFT code", "energy_above_hull_meV_per_atom": 48, "magnetic_order": "none"}, "notes_on_the_results": {"notes": ["VASP then ran DD-RSH-CAM on three of the defect's structures and on the perfect cell, with the atoms held. Those are the states that were stable in r²SCAN or might become so, and the hybrid hasn't tested any other charge. The valence-band top is the perfect cell's highest level, moved by r²SCAN's step from its k-point to the true top, and the gap of 1.3 eV is DD-RSH-CAM's by our DFT code. These values leave out spin–orbit coupling, which narrows the ground state's gap by 0.06 eV. DD-RSH-CAM's share of exact exchange falls from 100% at short range to 10% at long range, which is the inverse of the crystal's electronic permittivity, and is half way between at 0.4 Å. In our tests DD-RSH-CAM gives Cu₂O its measured gap, but makes those of CuCl, CuBr and CuI 0.5 to 0.8 eV too wide.", "A carrier is widely spread in the hybrid. In so small a cell its exchange with itself and the size correction then make its level too deep, so that isn't settled. In our tests such acceptors came out 0.15 to 0.35 eV deeper than measured.", "As the Fermi level rises through the gap, the defect's charge goes from 0 to −1, then −2. (0/−1) isn't settled, and came out 0.10 eV above the valence-band top and 1.20 eV below the conduction-band bottom. (−1/−2) isn't settled, and came out 0.47 eV above the valence-band top and 0.83 eV below the conduction-band bottom. No positive state was found to be stable in the gap.", "Counting from the valence-band top, the study from r²SCAN's energies, in HSE06's gap of 1.1 eV, has (0/−1) not settled; (−1/−2) at 0.15 eV. That puts (−1/−2) 0.95 eV below HSE06's conduction-band bottom.", "At a charge of −2, its nearest S (at first 2.42 Å away) moves about 0.05 Å outwards, and its 3 nearest Te (at first 2.64 to 2.70 Å away) move about 0.15 Å inwards. At a charge of −1, with one unpaired electron and 35% of the atoms' spin on two Te, its nearest S (at first 2.42 Å away) moves about 0.05 Å outwards, and its 3 nearest Te (at first 2.64 to 2.70 Å away) move about 0.15 Å inwards. At a charge of 0, its nearest S (at first 2.42 Å away) moves about 0.05 Å outwards, and its 3 nearest Te (at first 2.64 to 2.70 Å away) move about 0.2 Å inwards.", "At a charge of 0 and −1 a carrier has a wide orbital, which in so small a cell gains up to 0.18 eV too much by exchange with itself, so it may be bound that much less."]}, "run_times": {"this_property": ["Our DFT code, r²SCAN DFPT permittivity and Born charges with their ground state (8 atoms, 200 k-points, further k-points of its own for the field's response): 98 s on 16 vCPUs (AMD EPYC).", "Our DFT code, RPA@r²SCAN dielectric matrix at one q-point with its ground state (8 atoms, 4 k-points, 807 empty bands, 150 eV screening cutoff): 29 s on 16 vCPUs (AMD EPYC).", "Our DFT code, DD-RSH-CAM single point (8 atoms, 75 k-points): 1.7 min on 16 vCPUs (AMD EPYC).", "Our DFT code, DD-RSH-CAM's screened stand-in single point with band energies (8 atoms, 75 k-points, bands at 3 k-points): 2.2 min on 16 vCPUs (AMD EPYC).", "Our DFT code, r²SCAN single point (8 atoms, 60 k-points): 8 s on 4 vCPUs (Intel Xeon 6975P-C).", "Our DFT code, HSE06 single point with band energies (8 atoms, 75 k-points, bands at 3 k-points): 1.8 min on 16 vCPUs (AMD EPYC).", "Our DFT code, r²SCAN single point with band energies (8 atoms, 100 k-points, bands at 4 k-points): 17 s on 4 vCPUs (Intel Xeon Platinum 8488C).", "Our DFT code, r²SCAN DFPT Γ-point phonons, permittivity and Born charges with their ground state (8 atoms, 200 k-points, further k-points of its own for the field's response): 2.2 min on 16 vCPUs (AMD EPYC).", "pydefect, finite-size charge corrections, 19 runs: 2 to 4 s each on 4 vCPUs, summing to 42 s.", "Its runs, timed or not, include those on the perfect crystal, and the semilocal search for the defect's structures."]}}